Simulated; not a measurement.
{"formula": "MoO3", "space_group": "Pna2_1", "property": "point defect", "of": {"defect": "interstitial H"}, "method": {"name": "HSE06 supercell at one k-point, with the atoms held where r²SCAN left them after a search in PBEsol, and corrected for its size", "program": "VASP 6.6.1, with our DFT code for the band gap and the permittivities, and pydefect 0.10.1 for the correction", "known_error": "Hydrogen's levels were 0.09 eV from measured ones on average in eight semiconductors, though in wide gaps it came out deep where a shallow state is also seen."}, "notes": ["Charges from +1 to −1 were calculated, in a supercell of 64 atoms whose images lie 10.6 Å apart. There, at one mean-value k-point, away from Γ, VASP relaxed twelve defect structures with PBEsol, and then, with r²SCAN, the best at each charge that the defect held. A relaxation stops, often at its first step in the second functional, once it is predicted to gain under 4 meV more in the first or 8 meV in the second, and that gain is counted. One that runs out of steps may have up to 50 meV left. The size correction (after Kumagai and Oba) uses a static permittivity of 10 to 125 by axis.", "Only its likeliest places were calculated, so a lower one may have been missed. Only the nearest neighbours are listed, so longer bonds may be left out.", "In such a compound of Mo, HSE06's gap may be too wide as well as too narrow, and the levels' depths err with it.", "The remaining notes are on the crystal's structure and ground state.", "The gap in r²SCAN is typically 20 to 30% too narrow, by our tests."], "caution": "Some of these results are doubtful; see the notes after them.", "structure": {"cell": {"a": 5.587, "b": 5.423, "c": 7.164}, "sites": [["Mo", "4a", 0.0834, 0.006, 0], ["O", "4a", 0.0083, 0.9309, 0.2479], ["O", "4a", 0.1987, 0.2867, 0.4594], ["O", "4a", 0.2512, 0.7711, 0.5362]], "relaxed_in": "r²SCAN", "starting_structure": "a calculated one from the Alexandria database"}, "values": {"host_band_gap_eV": 3.08, "stable_charges": [1, 0], "further_charges_may_be_stable": true, "transition_levels": [{"charges": "+1/0", "above_valence_band_eV": null, "below_conduction_band_eV": null}]}, "ground_state": {"method": "r²SCAN", "program": "our DFT code", "energy_above_hull_meV_per_atom": 0, "magnetic_order": "none"}, "notes_on_the_results": {"notes": ["VASP then ran HSE06 on two of the defect's structures and on the perfect cell, with the atoms held. Those are the states that were stable in r²SCAN or might become so, and the hybrid hasn't tested any other charge. The valence-band top is the perfect cell's highest level, moved by r²SCAN's step from its k-point to the true top, and the gap of 3.1 eV is HSE06's by our DFT code.", "As the Fermi level rises through the gap, the defect's charge goes from +1 to 0. (+1/0) isn't settled: at a charge of 0, the search for a trapped electron found only one that has at most a quarter of its orbital on any one atom, and whose depth this method can't give. It isn't known whether the defect can turn negative.", "Counting from the valence-band top, the study from r²SCAN's energies, in the same gap, has (+1/0) not settled.", "At a charge of +1, it has 1 O at 0.97 Å.", "At a charge of 0, HSE06 leaves a force of 0.8 eV/Å, net of any in the perfect cell, on an atom of a localised state that misses being stable by 0.18 eV, so that state might gain up to some tenths of an eV by relaxing.", "These further numbers aren't settled. By HSE06's own states, at +1 and 0, (+1/0) lies 0.17 eV inside the conduction band. The energy of an electron in a wide orbital depends on the cell. At its one k-point, the perfect crystal's lowest empty level lies 0.39 eV above the conduction-band bottom, and the electron gains up to 0.15 eV by exchange with itself."]}, "run_times": {"this_property": ["Our DFT code, r²SCAN single point (16 atoms, 48 k-points): 8 s on 4 vCPUs (AMD EPYC).", "Our DFT code, HSE06 single point with band energies (16 atoms, 54 k-points, bands at 3 k-points): 83 s on 16 vCPUs (AMD EPYC).", "Our DFT code, r²SCAN single point with band energies (16 atoms, 96 k-points, bands at 4 k-points): 16 s on 4 vCPUs (AMD EPYC).", "Our DFT code, r²SCAN DFPT Γ-point phonons, permittivity and Born charges with their ground state (16 atoms, 72 k-points, further k-points of its own for the field's response): 51 s on 16 vCPUs (AMD EPYC).", "Our DFT code, r²SCAN DFPT Γ-point phonons with their ground state (16 atoms, 280 k-points): 91 s on 16 vCPUs (AMD EPYC).", "pydefect, finite-size charge corrections, 18 runs: 2 to 4 s each on 4 vCPUs (AMD EPYC), summing to 47 s.", "Its runs, timed or not, include those on the perfect crystal, and the semilocal search for the defect's structures."]}}